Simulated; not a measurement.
{"subject": "Diffusion of one B adatom on monolayer 1T-ZrS₂", "series": ["Adatoms on monolayer 1T-ZrS₂, in which the adatom changes", "B adatoms on free-standing monolayers, in which the monolayer changes"], "substrate": "The cell has Zr₁₆S₃₂ and one adatom, in 14.71 × 14.71 Å at 60°, and is 18.4 Å high. The sheet is free-standing, with no atom held, and its unstrained r²SCAN+rVV10 lattice constant is 3.678 Å. The clean slab was relaxed in each semilocal method, also from one random shake, which found nothing lower by over 0.02 eV.", "method": {"r²SCAN+rVV10": "Plane-wave PAW in the DFT code, with a cutoff of 450 eV (the middle of a smooth one), 2 × 2 k-points centred on Γ, Gaussian smearing of 0.01 eV extrapolated to zero, and a dipole correction. Spin is collinear, with a free moment. Each site and saddle is converged to 0.03 eV/Å on DFT's own forces, and each saddle's DFT curvature along its path is negative or nearly zero, unless a doubt says otherwise. Forces had an SCF tolerance of 1e-6 eV an atom, which is looser than the default. Each energy had the default, and the program's search for lower electronic states.", "rev-vdW-DF2": "Converged in the same way at its own lattice constant (-0.4%), with a cutoff of 420 eV. Its points began at r²SCAN+rVV10's, and it had no search of its own for other sites or paths.", "PBEsol": "Converged in the same way at its own lattice constant (-1.2%), with a cutoff of 420 eV. Its points began at r²SCAN+rVV10's, and it had no search of its own for other sites or paths.", "HSE06+D3(BJ)": "Single points on r²SCAN+rVV10's structures, at 420 eV, with the search for lower electronic states. D3 has its published weights, under which its coefficients can jump along a path, so the barriers are HSE06's without it. Only each route's highest saddle was repeated.", "search": "The learned potential PET-MAD-S v1.6.0 and then PET-OMat-S v1.0.0, corrected to this case's 40 r²SCAN+rVV10 points, proposed the structures. From 8 unlike places it found 5 sites and traced 5 paths between sites. Exchange with the surface's atoms isn't covered. Every energy here is DFT's, but which sites a saddle joins, and the stability of each point in other directions, rest on that corrected potential.", "left_out": "The energies have no zero-point or thermal part, and no spin–orbit coupling. The cell is neutral, and the surface has no defects but those named."}, "known_errors": ["Against 87 measured barriers on flat faces, mostly of metals, r²SCAN+rVV10's median error is 26% (0.08 eV), more often too high than too low, which misses our mark of 20%. Between cases that share an adatom or a substrate and differ by over 0.1 eV, it has the right order in 169 of 186 pairs, with a mean error of 47% of the mean difference. The measurements have errors too, and those of different laboratories sometimes differ severalfold. Only 9 of them aren't on metals (Ge(001), Si(001), TiO2(110), graphene), and there the median error is 31% (0.09 eV), or 26% in PBEsol.", "Against 26 measured adsorption energies of metal atoms, nearly all on metals, r²SCAN+rVV10's median error is 26% (0.53 eV; always guessing the measured median gives 15%), and it binds too strongly in 21. That misses our mark of 10%.", "A harder search from other starts, begun on another potential, was made for 10 random cases of this sort. It changed 1 of 8 barriers by over 0.03 eV (+0.03 eV), and 1 more had a value in only one of the searches. Rearranged structures are only met by chance, and it met one over 0.1 eV below the usual search's lowest in none of those cases. In one its lowest site was 0.4 eV (15%) higher.", "In 5 random cases on sheets, a wider cell changed barriers by a mean of 0.01 eV (2% of their mean size) and at most 0.02 eV, and adsorption energies by a mean of 0.03 eV (1% of their mean size) and at most 0.08 eV. In 1 case the larger cell gave no barrier."], "meanings": "An adsorption energy is from the clean slab and the free atom, and is negative where the atom binds. A barrier for hopping is the highest saddle on the lowest route that was found from the adatom's lowest site to a copy of it, less that site's energy. A structure counts as rearranged, and not as a site, if an atom of the slab has left its place, or if the adatom lies over 2 Å below where it would touch the slab from above (by covalent radii).", "doubts": ["Some of these results are doubtful; see the notes after them."], "energies_eV": {"barrier for hopping, in the easiest direction": {"r²SCAN+rVV10": 0.525, "rev-vdW-DF2": 0.654, "PBEsol": 0.873, "HSE06": 0.467}, "adsorption energy": {"r²SCAN+rVV10": -3.66, "rev-vdW-DF2": -4.018, "PBEsol": -4.877, "HSE06+D3(BJ)": -3.545}}, "agreement_between_methods": ["The barrier for hopping spans 0.406 eV among these 4 methods, or 64% of their mean size.", "The adsorption energy spans 1.332 eV among these 4 methods, or 33% of their mean size.", "They agree on the sign of each energy that more than one of them gives."], "rates_per_second": {"about": "At 25, 100, 250 and 400 °C, for crossing one copy of that saddle from the site that its barrier counts from, by transition-state theory with no tunnelling or recrossing. Every method takes r²SCAN+rVV10's prefactors, which treat the adatom alone, on a held slab, as a quantum harmonic oscillator. The prefactors haven't been checked against measurements, and an error of 0.1 eV in a barrier changes a rate 49-fold at 25 °C and 5.6-fold at 400 °C.", "hopping, in the easiest direction": {"prefactor": "1.1e13, 1.1e13, 1.1e13, 1.1e13 (from vibrations of 12.4, 18.2 and 18.2 THz at the site, and 16.3 and 23.7 THz across the saddle)", "r²SCAN+rVV10": "1.4e4, 8.7e5, 9.3e7, 1.2e9", "rev-vdW-DF2": "9.5e1, 1.6e4, 5.3e6, 1.3e8", "PBEsol": "1.9e-2, 1.7e1, 4.1e4, 3.1e6", "HSE06": "1.4e5, 5.3e6, 3.4e8, 3.4e9", "fastest_over_slowest": "7.3e6, 3.0e5, 8.2e3, 1.1e3"}}, "routes_in_r²SCAN+rVV10": {"barrier for hopping, in the easiest direction": "Routes of this height span the whole plane. On the corrected potential one of them has 4 moves, of 0.9, 1.6, 1.6 and 0.9 Å, and advances by (-1.8, -3.2) Å."}, "sites_and_saddles_in_r²SCAN+rVV10": {"lowest site": {"place": "the site above a chalcogen of the lower plane", "nearest_neighbours_A": "3 S at 1.90, 1 Zr at 2.58, 2 Zr at 2.59", "height_over_the_clean_slab's_outermost_atom_A": -0.12, "most_displaced_atom_of_the_slab": "S, by 0.44 Å", "adatom's_Bader_charge_e": 0.98, "adatom's_Hirshfeld_moment_muB": 0.0, "atoms_around_the_adatom_A": "B 0.00 0.00 0.00; S -1.63 -0.94 0.22; S 0.00 1.89 0.22; S 1.63 -0.94 0.22; Zr 1.76 1.02 -1.60; Zr 0.00 -2.03 -1.60; Zr -1.76 1.02 -1.60; S 0.00 0.00 -3.20; S 3.57 2.06 0.04; S 0.00 -4.12 0.04; S -3.57 2.06 0.04"}, "saddle of the hop": {"energy_over_the_lowest_site_eV": 0.525, "nearest_neighbours_A": "1 S at 1.80, 1 S at 1.87, 1 Zr at 2.24", "height_over_the_clean_slab's_outermost_atom_A": -0.56, "most_displaced_atom_of_the_slab": "Zr, by 0.99 Å, with its neighbours 1 B at 2.24, 1 S at 2.46, 1 S at 2.47, 1 S at 2.54, 1 S at 2.55, 1 S at 2.99, 1 Zr at 3.49, 1 Zr at 3.57 Å", "adatom's_Bader_charge_e": 0.92, "adatom's_Hirshfeld_moment_muB": 0.0, "adatom's_rough_share_of_the_motion_along_the_path": 0.54, "atoms_around_the_adatom_A": "B 0.00 0.00 0.00; S -1.54 0.36 0.86; S 1.82 0.07 0.46; Zr 0.39 -1.28 -1.80; S 0.15 1.22 -2.19; S 0.29 -2.91 0.15; Zr -1.64 2.43 -0.74; Zr 2.09 2.35 -0.86; S 0.30 3.40 0.64; Zr -3.43 -0.92 -0.85; S -1.80 -2.05 -2.59; Zr 3.93 -0.95 -0.91"}, "other site 1": {"energy_over_the_lowest_site_eV": 0.014, "place": "0.5 Å from the site above a chalcogen of the lower plane", "nearest_neighbours_A": "2 S at 1.88, 1 S at 1.91, 1 Zr at 2.30, 2 Zr at 2.53", "height_over_the_clean_slab's_outermost_atom_A": -0.86, "most_displaced_atom_of_the_slab": "Zr, by 0.66 Å", "adatom's_Bader_charge_e": 0.82, "adatom's_Hirshfeld_moment_muB": 0.0, "atoms_around_the_adatom_A": "B 0.00 0.00 0.00; S -1.60 -0.62 0.78; S 1.60 -0.62 0.78; S 0.00 0.48 -1.85; Zr 0.00 -2.03 -1.09; Zr -1.81 1.73 -0.35; Zr 1.81 1.73 -0.35; S 0.00 2.89 1.06; S 0.00 -3.77 0.67; Zr 3.70 -1.60 -0.71; Zr -3.70 -1.60 -0.71; S -3.59 0.61 -1.93; S 3.59 0.61 -1.93; S 2.00 -2.82 -2.28; S -2.00 -2.82 -2.28"}}, "clean_surface": {"band_edges_on_a_Γ_centred_3x3_mesh_from_the_vacuum_eV": {"r²SCAN+rVV10": [-6.8, -5.26], "HSE06+D3(BJ)": [-7.11, -5.08]}, "the_same_at_the_k_points_of_the_adatom's_runs,_which_can_miss_the_edges": {"r²SCAN+rVV10": [-6.8, -5.27], "HSE06+D3(BJ)": [-7.11, -5.08]}}, "free_atom": {"moment_muB": {"r²SCAN+rVV10": 1.0, "rev-vdW-DF2": 1.0, "PBEsol": 1.0, "HSE06+D3(BJ)": 1.0}}, "notes_on_the_results": {"doubts": ["In r²SCAN+rVV10 the lowest site, saddle of the hop and other site 1 have partly filled or nearly touching levels, so the energy and moment there may depend on the cell and the k-mesh, and no polaron was sought.", "For the lowest site and saddle of the hop, the program warned in HSE06+D3(BJ) of excitonic instability.", "For the lowest site, the program warned in HSE06+D3(BJ) that it couldn't confirm the electronic state as the lowest.", "For the saddle of the hop, the program warned in HSE06+D3(BJ) that the state's uneven filling of the k-points may be an artefact of exact exchange.", "In HSE06+D3(BJ) the lowest site and saddle of the hop have partly filled or nearly touching levels, so the energy and moment there may depend on the cell and the k-mesh, and no polaron was sought."]}, "run_times": ["r²SCAN+rVV10 scan of a sheet's lattice constant in the DFT code (3 atoms): 15 s on 8 vCPUs (AMD EPYC).", "r²SCAN+rVV10 relaxation of a clean slab (48 atoms): 91 s on 16 vCPUs (AMD EPYC).", "search for sites and paths on the learned potential PET-MAD-S v1.6.0 (49 atoms): 50 s on 8 vCPUs (AMD EPYC).", "r²SCAN+rVV10 single points that steer the search in the DFT code, 7 runs (49 atoms): 10 to 17 s each on one H100.", "search for sites and paths on the learned potential PET-OMat-S v1.0.0, corrected to the DFT points so far, 6 runs (49 atoms): 107 to 248 s each on 8 vCPUs (AMD EPYC, Intel Xeon).", "r²SCAN+rVV10 points that settle a minimum, and its search for lower states, in the DFT code, 2 runs (49 atoms): 29 to 33 s each on one H100.", "r²SCAN+rVV10 points that settle a saddle, and its search for lower states, in the DFT code, 4 runs (49 atoms): 46 to 52 s each on one H100.", "r²SCAN+rVV10 single point of a clean slab, with the search for lower states, in the DFT code (48 atoms): 91 s on 16 vCPUs (AMD EPYC).", "r²SCAN+rVV10 states of a free atom in the DFT code (1 atoms): 117 s on 8 vCPUs (AMD EPYC).", "r²SCAN+rVV10 single point of a clean slab, for its band edges, in the DFT code (48 atoms): 8 s on one H200.", "r²SCAN+rVV10 single points for the adatom's vibrations in the DFT code, 2 runs (49 atoms): 16 to 17 s each on one H100.", "rev-vdW-DF2 scan of a sheet's lattice constant in the DFT code (3 atoms): 20 s on 8 vCPUs (AMD EPYC).", "rev-vdW-DF2 relaxation of a clean slab, 2 runs (48 atoms): 13 to 60 s each on 16 vCPUs (AMD EPYC).", "rev-vdW-DF2 single point of a clean slab, with the search for lower states, in the DFT code (48 atoms): 45 s on 16 vCPUs (AMD EPYC).", "rev-vdW-DF2 states of a free atom in the DFT code (1 atoms): 83 s on 8 vCPUs (AMD EPYC).", "rev-vdW-DF2 points that settle a saddle, and its search for lower states, in the DFT code, 2 runs (49 atoms): 37 to 44 s each on one H100.", "rev-vdW-DF2 points that settle a minimum, and its search for lower states, in the DFT code, 2 runs (49 atoms): 23 to 29 s each on one H100.", "PBEsol scan of a sheet's lattice constant in the DFT code (3 atoms): 11 s on 8 vCPUs (AMD EPYC).", "PBEsol relaxation of a clean slab, 2 runs (48 atoms): 12 to 39 s each on 16 vCPUs (AMD EPYC).", "PBEsol single point of a clean slab, with the search for lower states, in the DFT code (48 atoms): 30 s on 16 vCPUs (AMD EPYC).", "PBEsol states of a free atom in the DFT code (1 atoms): 43 s on 8 vCPUs (AMD EPYC).", "PBEsol points that settle a saddle, and its search for lower states, in the DFT code, 2 runs (49 atoms): 32 to 39 s each on one H100.", "PBEsol points that settle a minimum, and its search for lower states, in the DFT code, 2 runs (49 atoms): 23 to 24 s each on one H100.", "HSE06+D3(BJ) single point of a clean slab, with the search for lower states, in the DFT code (48 atoms): 27 s on one H200.", "HSE06+D3(BJ) states of a free atom in the DFT code (1 atoms): 96 s on 8 vCPUs (AMD EPYC).", "HSE06+D3(BJ) single point of a clean slab, for its band edges, in the DFT code (48 atoms): 14 s on one H200.", "HSE06+D3(BJ) single points, with the search for lower states, in the DFT code (49 atoms): 66 s on one H100."]}